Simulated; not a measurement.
{"formula": "HoErGeBr2", "space_group": "P3m1", "property": "refractive index and optical absorption", "method": {"name": "r²SCAN+rVV10 by independent particles, moved to HSE06's gap, without excitons, local fields, phonons or spin–orbit coupling", "program": "our DFT code", "known_error": "We have no test with 4f electrons held in the core, and in our tests on 54 other crystals with direct gaps over 1.2 eV, it missed the refractive index measured below the gap by 3% on average."}, "notes": ["Local fields would lower the index and the absorption most for light polarised perpendicular to its layers. In our tests on four layered semiconductors, that index less the one within the layers was 0.2 to 0.6 too high, so a large birefringence may be half the real one, and a small one many times too small or of the wrong sign. The 4f electrons of Ho and Er are held in the core, so every transition from or to them is missing, and the real crystal can absorb light below these onsets.", "The onsets share the error of HSE06's gap. In our tests on six semiconductors with 4f electrons in the core, HSE06's gap was narrower than the measured one, mostly an edge of absorption, by 0.35 eV on average and by up to 0.6.", "The remaining notes are on the crystal's structure and ground state.", "Ho and Er are calculated as trivalent, with their 4f electrons held in the core, so those moments and levels are left out. Their PAW files are pslibrary's, regenerated with an added f projector that was set by agreement with VASP."], "caution": "The crystal's structure or ground state is in some doubt; see the notes after the results.", "values": {"refractive_index_at_long_wavelengths": 3.37, "electronic_permittivity": 11.4, "refractive_index_at_589_nm": 2.56, "refractive_index_at_589_nm_by_polarisation": {"across c": 2.45, "along c": 3.07}, "birefringence_at_long_wavelengths": 1.015, "birefringence_at_589_nm": 0.625, "abbe_number": null, "onset_of_direct_absorption_at_1_per_μm_eV": 0.92, "onset_above_band_gap_eV": 0.5, "onset_of_direct_absorption_at_10_per_μm_eV": 0.98, "direct_absorption_at_589_nm_per_μm": 29, "efficiency_of_an_ideal_solar_cell_0.5_μm_thick_by_direct_absorption_percent": 8.0}, "structure": {"cell": {"a": 4.072, "c": 9.742}, "sites": [["Ho", "1a", 0, 0, 0], ["Er", "1b", "1/3", "2/3", 0.3214], ["Ge", "1c", "2/3", "1/3", 0.1614], ["Br", "1a", 0, 0, 0.4992], ["Br", "1b", "1/3", "2/3", 0.8208]], "relaxed_in": "r²SCAN+rVV10", "starting_structure": "a calculated one from the Open Quantum Materials Database"}, "ground_state": {"method": "r²SCAN+rVV10", "program": "our DFT code", "energy_above_hull_meV_per_atom": 0, "magnetic_order_without_4f_moments": "none"}, "notes_on_the_results": {"notes": ["Every transition is moved up by 0.24 eV, which makes the least direct gap 0.92 eV, as in HSE06. The band gap in HSE06 is 0.42 eV, and without phonons nothing is absorbed between the two.", "The transition across r²SCAN+rVV10's least direct gap, at M, is allowed: its Kane energy 2|p|²/m is 1.66 eV, as a mean over polarisations (2.5 across c and 0.00 along c).", "Some polarisation reaches 1 per μm at 0.92 eV, and at 1.60 eV all of them do, a spread of 0.68 eV. By axis, it is first reached at 0.92 eV across c and 1.60 eV along c.", "Up to 8 eV, the mean ε₂, smoothed by 0.1 eV, has peaks of 14 at 1.1 eV, 6.4 at 5.4 eV and 8.0 at 7.3 eV.", "Light of 589 nm lies above the direct gap, so the index there is the real part of a complex one, which we haven't tested and which can change fast with the wavelength. The mean index doesn't rise from 656 nm to 486, where it is 2.59 and 2.05, so it has no Abbe number.", "Sunlight (AM1.5G) offers 66.8 mA/cm² above the band gap of 0.42 eV, of which a film 500 nm thick on a mirror, with no reflection at its front, absorbs 52.0 by direct transitions. With only the radiative loss of a perfect absorber with that gap, a film's efficiency would be 8.0%.", "The remaining notes are on the crystal's structure and ground state.", "In r²SCAN+rVV10, a gap as narrow as this crystal's is often half the real one, or less."]}, "run_times": {"this_property": ["Our DFT code, HSE06 single point with band energies, 2 runs (5 atoms, 144 k-points): 73 s (bands at 2 k-points) and 2.7 min (bands at 6 k-points) on 16 vCPUs (Intel Xeon).", "Our DFT code, r²SCAN+rVV10 single point with independent-particle optics (5 atoms, 243 k-points, 61 bands, k·p interpolation between the k-points): 51 s on 4 vCPUs (Intel Xeon).", "Our DFT code, r²SCAN+rVV10 single point with independent-particle optics (5 atoms, 243 k-points, 1 k-point for the optics, 19 empty bands): 36 s on 4 vCPUs (Intel Xeon).", "Together these used 69 vCPU-minutes."]}}